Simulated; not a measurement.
{"fragment": "SiBr2Cl2", "formula": "SiBr2Cl2", "face": "C54-TiSi₂(131)", "about": "Part of a network of reactions for the thermal atomic layer deposition of TiSi2 on itself. The slab was cut from the crystal at rev-vdW-DF2's lattice (a = 4.805, b = 8.267, c = 8.541 Å), and is 7.5 Å thick, with its lowest 50% of atoms held and Si and Ti outermost. In rev-vdW-DF2 its surface energy is 10% above that of the lowest face that was tried, (111), at chemical potentials midway between those of the film's equilibria with its two neighbouring solids. In rev-vdW-DF2's tests of this slab with Cl, CO and an adatom, a finer k-mesh than the energies' moved an energy of adsorption by up to 0.01 eV (0.8%), a wider cell (where the site was the same) by 0.008 eV (0.5%), and more held layers by 0.01 eV (0.7%), where the percentages are of those energies' mean size. By rev-vdW-DF2's static energies this ending would take up more Si even at the film's Si-poor limit, so a lone fragment here binds to a face that would probably be partly covered. The film is taken to be this form of the crystal, though it may grow in another, or be amorphous.", "method": "Plane-wave PAW DFT. rev-vdW-DF2 made the structures and vibrations, from starts that learned potentials proposed, and r²SCAN+rVV10, optB88-vdW and RPBE are single points on those structures. optB88-vdW is close kin to rev-vdW-DF2, so their agreement shows little, and RPBE has no dispersion, so it binds large fragments too weakly. A star marks what is adsorbed. Each fragment is alone in its cell on a clean face, where a film that grows is crowded and rough. Energies are electronic, with no zero-point energy unless they say so. The slab is Ti24Si48, with its lowest 36 atoms held, in a cell of 1.11 nm² by 25 Å, with a dipole correction. Its k-mesh is 2×2 shifted for structures and 3×3 shifted for energies, which are extrapolated from a Gaussian smearing of 0.2 eV. Each energy had a search for lower electronic states. rev-vdW-DF2's also tested for a magnet, and the other methods have spin only where it found one. Free molecules and solids were relaxed in rev-vdW-DF2 too, in cells and meshes of their own, and each method has one cutoff for them and the slab. Atoms count as bonded within 1.22 times the sum of their covalent radii plus 0.1 Å, and hollows of different stacking aren't told apart. Wavenumbers are with the slab held still, so by the reduced mass the stretch of a bond to one of its atoms is too low, by up to about half where that atom is much the lighter.", "search": "The learned potential PET-MAD relaxed 112 starts, which were made by bringing the free molecule down onto the face, so a form that lies behind a barrier isn't among them. It then tried 96 changes to the lowest. Another learned potential relaxed 144 more starts. DFT relaxed 5 of the proposed structures.", "known_errors": ["Against 9 binding energies of H, O and small molecules on Ru, Rh and Ir, derived from measurements, the mean absolute error was 0.33 eV (29% of the mean size) in rev-vdW-DF2, 0.49 (43%) in r²SCAN+rVV10, 0.33 (29%) in optB88-vdW and 0.29 (25%) in RPBE. In rev-vdW-DF2, all of them were too strong. RPBE's error is mostly that of NH₃ and two alkanes, which it binds too weakly or not at all. In rev-vdW-DF2, 7 differences between them of over 0.2 eV (0.61 on average) were 25% off, and 100% had the right sign. So rev-vdW-DF2 missed our pass mark (0.2 eV and 25%, with differences under 50% off and 85% right in sign). Trends between faces are barely tested. No measured case had a halogen, a precursor or a large ligand, or was on Mo or a compound.", "A random 75 early fragments were searched again, about three times as hard and from another seed. In rev-vdW-DF2 that found a state over 0.1 eV lower (3% of a mean formation energy) in 6 of them, by at most 0.8 eV. The larger ones among them had had about 50 to 65 starts on PET-MAD, where later ones have 112."], "first_starts_that_became_something_else_on_PET-MAD": {"SiBrCl2* + Br*": 13, "SiBr2Cl* + Cl*": 1, "SiCl* + 2 Br* + Cl*": 1}, "adsorption_energy_eV": {"reaction": "SiBr2Cl2(g) → SiBr2Cl2*", "rev-vdW-DF2": -0.88, "r²SCAN+rVV10": -0.86, "optB88-vdW": -0.98, "RPBE": 0.18, "range": "1.16 eV, 160% of their mean size (0.12 eV without RPBE)", "signs": "differ, but only by RPBE's"}, "formation_energy_eV": {"reaction": "2 HCl(g) + SiH4(g) + 2 HBr(g) → SiBr2Cl2* + 4 H2(g)", "rev-vdW-DF2": -3.94, "r²SCAN+rVV10": -4.07, "optB88-vdW": -4.14, "RPBE": -2.5, "range": "1.64 eV, 45% of their mean size (0.20 eV without RPBE)", "signs": "agree"}, "desorption": {"about": "Whole, by detailed balance with an ideal gas, assuming that every collision sticks with no barrier, on 15 sites a nm². It may react sooner. The adsorbate's atoms vibrate harmonically on a rigid slab, with imaginary modes and those under 50 cm⁻¹ raised to that, which understates the entropy of what is loosely bound.", "°C": [200, 300, 400], "rev-vdW-DF2_zero_point_change_on_adsorbing_eV": -0.0, "free_energy_of_adsorption_at_10_Pa_eV": {"rev-vdW-DF2": [0.4, 0.66, 0.91], "r²SCAN+rVV10": [0.42, 0.68, 0.93], "optB88-vdW": [0.3, 0.56, 0.81]}, "log10_rate_constant_per_s": {"rev-vdW-DF2": [8.0, 9.4, 10.4], "r²SCAN+rVV10": [8.2, 9.6, 10.6], "optB88-vdW": [6.9, 8.6, 9.7], "range": [1.3, 1.0, 0.9]}, "unbound_at_this_structure_or_too_weakly_bound_for_a_rate_in": ["RPBE"]}, "in_rev-vdW-DF2": {"bonded": "Cl to 1 Ti (×2)", "bonds_to_the_slab_Å": {"Cl1–Ti(s)": [2.64], "Cl3–Ti(s)": [2.68]}, "own_bonds_Å": {"Cl1–Si2": 2.12, "Si2–Cl3": 2.12, "Si2–Br4": 2.21, "Si2–Br5": 2.19}, "bader_charge_e": -0.2, "bader_charges_e": {"Cl1": -0.75, "Si2": 2.51, "Cl3": -0.74, "Br4": -0.6, "Br5": -0.61}, "work_function_eV": {"clean": 4.38, "with_it": 3.92}, "d_band_centre_of_the_bonded_atoms_when_clean_eV": 0.95, "largest_move_of_a_slab_atom_Å": 0.08, "wavenumbers_cm-1": "18 25 29 42 54 60 100 130 132 167 172 209 450 456 485", "structure_Å": "Cl1 0.00 0.00 2.53; Si2 0.72 1.78 3.43; Cl3 2.58 2.32 2.57; Br4 1.20 1.24 5.52; Br5 -0.77 3.38 3.25; Ti(s) -0.62 -0.27 -0.02; Ti(s) 2.97 2.95 -0.01"}, "doubts": ["Some of these results are doubtful; see the notes after them."], "notes_on_the_results": {"doubts": ["In DFT 4 of its 5 starts didn't stay whole, and the lowest of those became SiBrCl2* + Br*, so this minimum may be a high and short-lived one, whose energy is no guide to how strongly the face binds it."]}, "run_times": ["a search for a fragment's poses with the learned potential PET-MAD (77 atoms): 534 s on 16 vCPUs (Intel Xeon).", "relaxations with a learned potential, and not DFT (77 atoms): 13 s on one shared H100.", "rev-vdW-DF2 relaxation of a slab, 6 runs (72 to 77 atoms): 31 to 464 s each on 16 vCPUs (AMD EPYC, Intel Xeon).", "rev-vdW-DF2 single point on a slab, with a search for lower electronic states, 3 runs (72 to 77 atoms): 14 to 344 s each on 16 vCPUs (AMD EPYC).", "r²SCAN+rVV10 single point on a slab, with a search for lower electronic states, 2 runs (72 to 77 atoms): 104 to 238 s each on 16 vCPUs (AMD EPYC, Intel Xeon).", "optB88-vdW single point on a slab, with a search for lower electronic states, 2 runs (72 to 77 atoms): 31 to 38 s each on 16 vCPUs (AMD EPYC).", "RPBE single point on a slab, with a search for lower electronic states, 2 runs (72 to 77 atoms): 40 to 49 s each on 16 vCPUs (Intel Xeon).", "rev-vdW-DF2 force constants of an adsorbate by finite differences in the DFT code (77 atoms): 446 s on 16 vCPUs (AMD EPYC)."]}